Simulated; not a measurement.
{"formula": "Y2Pt9Sn", "space_group": "P4/mmm", "property": "optical response and colour of a metal", "method": {"name": "r²SCAN", "program": "dft", "known_error": "In our tests on 21 metals, its reflectance near 633 nm missed the measured one by 4 percentage points in the median, but by 19 to 28 in copper, TiN and AuAl₂, and in an earlier test by 38 in VN."}, "notes": ["The spectrum is that of independent particles, without local fields or spin–orbit coupling. The free electrons' damping isn't calculated, but taken as 0.1 eV. The transitions between bands are smeared by 0.1 eV, and their lifetimes, which would smooth peaks and dips, are left out.", "A reflectance is a flat surface's at normal incidence, and the colour is that of its mirror reflection in daylight. They and ε are means over polarisations. The film is free-standing and has that mean ε, and the sunlight is AM1.5G. The sphere is far smaller than the wavelength, and a value for a range is a mean over photon energy.", "The lowest plasmon is taken as the first energy at which ε₁ rises through zero with an ε₂ under 2, or under 5 if that zero is sharp. The strongest peak of energy loss can lie far higher. Over 8 eV ε₁ often grazes zero, so the plasmon can be many eV wide, and another zero could have counted. Its energy hasn't been tested against measurement."], "values": {"unscreened_plasma_energy_of_free_electrons_eV": 3.54, "least_unscreened_plasma_energy_over_polarisations_eV": 3.18, "polarisation_of_plasmon_and_onset": "across c", "lowest_plasmon_eV": 12.94, "interband_onset_eV": null, "reflectance_percent": {"450 nm": 63, "550 nm": 56, "633 nm": 57, "650 nm": 57}, "permittivity_at_633_nm": {"ε1": 9.3, "ε2": 31}, "interband_ε2": {"0.5 eV": 43, "0.75 eV": 43, "1 eV": 34, "1.25 eV": 22, "1.5 eV": 22, "2 eV": 30, "3 eV": 17, "5 eV": 8.7}, "colour_CIELAB": {"L*": 80, "a*": 1, "b*": -4, "C*": 5}, "sunlight_absorbed_by_an_opaque_piece_percent": 43, "daylight_through_a_10_nm_film_percent": 14, "width_of_hyperbolic_range_eV": 0.0, "absorption_of_a_small_sphere_in_water_um2_per_um3": {"400 to 700 nm": 10, "700 to 1350 nm": 4.2}, "mean_interband_ε2_from_800_to_2500_nm": 33}, "structure": {"cell": {"a": 4.078, "c": 12.188}, "sites": [["Y", "2g", 0, 0, 0.3325], ["Pt", "1c", 0.5, 0.5, 0], ["Pt", "2e", 0, 0.5, 0.5], ["Pt", "2h", 0.5, 0.5, 0.3291], ["Pt", "4i", 0, 0.5, 0.1611], ["Sn", "1a", 0, 0, 0]], "relaxed_in": "r²SCAN", "starting_structure": "a calculated one from the Alexandria database"}, "ground_state": {"method": "r²SCAN", "program": "dft", "energy_above_hull_meV_per_atom": 0, "magnetic_order": "none"}, "notes_on_the_results": {"notes": ["The free electrons' plasma energy is 3.54 eV (3.7 across c and 3.2 along c). The plasmon is given for light polarised across c, where the crystal conducts best. That polarisation's ε₁ first rises through zero at 0.76 eV, but with an ε₂ of 37 that is too damped to count as a plasmon. The lowest zero that is sharp, or has little loss, is the plasmon at 12.94 eV.", "Up to 8 eV, the mean ε₂ of the transitions between bands has a local peak of 31 at 2.0 eV. For light polarised across c, the ε₂ of the transitions between bands is already over 1 at 0.3 eV, the lowest energy that is looked at, so no onset is given. A clear window, in which it stays under 1 just above the plasmon, is looked for only where the plasmon lies under 5 eV.", "At 633 nm, depending on the polarisation, it reflects 58% across c and 54% along c, a contrast of 4 points.", "The absorption of a small sphere of it in water has no strong, clear peak between 0.5 and 5 eV, but rises to 57 μm² per μm³ by 5 eV. The sphere's plasmon needs ε₁ near −3.5 and a small ε₂.", "From 5.07 eV to 5.41 eV, ε₁ is negative for one polarisation and positive for another, and that is the widest of several such stretches. But to count as hyperbolic it has to be larger in size than ε₂ in both, and no such range is 0.05 eV wide. Within that stretch it comes nearest at 5.20 eV, where ε is −1.4 + 9.9i across c and 1.0 + 8.1i along c."]}, "run_times": {"this_property": ["r²SCAN single point with independent-particle optics (12 atoms, 288 k-points, 217 bands, k·p interpolation between the k-points): 4.0 min on 4 vCPUs (Intel Xeon)."]}}